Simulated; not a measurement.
{"formula": "CaNiGa", "space_group": "P4/nmm", "property": "plasma frequency and Fermi velocity", "method": {"name": "r²SCAN", "program": "The DFT code and BoltzTraP2 26.3.1", "known_error": "In our tests on 28 metals, its plasma frequencies missed the measured ones by 13% in the median and were mostly too high, most of all in the magnets Fe and FeSn, at 1.7 and 2.6 times the measured."}, "notes": ["BoltzTraP2 interpolated the bands from 405 irreducible k-points. The sums over the Fermi surface are at 300 K, without spin–orbit coupling. The plasma frequency is Drude's, unscreened. All electrons are taken to have one mean free path λ, which isn't calculated. Correlations that make electrons heavier are left out."], "values": {"plasma_frequency_eV": 4.28, "rms_fermi_velocity_1e5_m_per_s": 4.44, "resistivity_times_mean_free_path_1e-16_ohm_m2": 12.5, "lowest_plasma_frequency_eV": 2.94, "highest_plasma_frequency_eV": 4.81, "resistivity_times_mean_free_path_along_best_axis_1e-16_ohm_m2": 9.89, "resistivity_times_mean_free_path_along_worst_axis_1e-16_ohm_m2": 26.0}, "structure": {"origin_choice": 2, "cell": {"a": 4.221, "c": 6.682}, "sites": [["Ca", "2c", 0.25, 0.25, 0.3158], ["Ni", "2a", 0.75, 0.25, 0], ["Ga", "2c", 0.25, 0.25, 0.8253]], "relaxed_in": "r²SCAN", "starting_structure": "a calculated one from the Alexandria database"}, "ground_state": {"method": "r²SCAN", "program": "dft", "energy_above_hull_meV_per_atom": 26, "magnetic_order": "none"}, "notes_on_the_results": {"notes": ["The plasma frequency is 4.81 eV in the ab plane and 2.94 along c, with a root mean square of 4.28. On their own k-mesh, these sums have 0.71 states per eV and atom at the Fermi level.", "The resistivity times λ is 9.89 × 10⁻¹⁶ Ω m² in the ab plane and 26.0 along c, with a harmonic mean of 12.5."]}, "run_times": {"this_property": ["r²SCAN single point with band energies, 2 runs (6 atoms, 384 k-points): 26 s (bands at 75 k-points) and 27 s (bands at 168 k-points) on 4 vCPUs (Intel Xeon).", "r²SCAN single point with band energies, 3 runs (6 atoms, 384 k-points): from 7 s (bands at 405 k-points) to 14 s (bands at 320 k-points) on 16 vCPUs (AMD EPYC), summing to 30 s.", "BoltzTraP2, band interpolation and Boltzmann transport, 3 runs (6 atoms, 6 bands): from 3 s (75 irreducible k-points) to 6 s (405 irreducible k-points) on 4 vCPUs (AMD EPYC), summing to 14 s.", "Together these used 12 vCPU-minutes."]}}